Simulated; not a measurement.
{"reaction": "InEt2(hmds) + NH3 → InEt(NH2)(hmds) + C2H6", "what": "Exchange of Et in (bis(trimethylsilyl)amido)diethylindium (INCA-1) with NH3, in the gas", "ligands": {"Et": "ethyl", "hmds": "bis(trimethylsilyl)amido", "NH2": "amido"}, "about": "Each species is calculated as one uncharged molecule in vacuum, in its lowest form found, whatever its form in a real solid, liquid or vapour. Molecules are chosen to fill series, and some have never been made.", "series": ["Exchange of Et in InEt2(hmds) with a co-reactant, in the gas"], "method": {"program": "The DFT code, in Gaussian basis sets, with all electrons and scalar relativity (X2C).", "structures": "Shapes, conformers and spins were searched with the learned potential OrbMol-v2. The lowest few of each spin were then relaxed in PBE0-D3(BJ), which also gave the harmonic vibrations. That used x2c-TZVPPall on C and H, and the energies' basis on other atoms.", "energies": "Single points on those structures, each with a search for lower electronic states, in x2c-TZVPPall (quadruple zeta from K on) with added diffuse functions, and with no counterpoise correction. Open shells are unrestricted, and so is a singlet where that lowers it. Each species has the spin that is lowest in ωB97M-V, which is the main method. ωB97M(2) is a double hybrid.", "CCSD(T)": "On restricted Hartree–Fock orbitals, in x2c-TZVPPall, plus MP2's change on going to x2c-QZVPPall with added diffuse functions. Hf to Hg instead have cc-pwCVTZ-PP and cc-pwCVQZ-PP, with core potentials. The valence is correlated, with any shells just under it, and the rest is frozen. It isn't extrapolated to a complete basis.", "thermal_terms": "An ideal gas at 1 bar, of rigid rotors with PBE0-D3(BJ)'s unscaled harmonic vibrations. The entropy of modes under about 100 cm⁻¹ is damped by Grimme's formula. Only one conformer counts, so entropies and free energies of floppy molecules are rough. All the methods share these terms, and the spin–orbit shift.", "charges_and_bond_orders": "Intrinsic charges and spin populations come from the DFT code's own form of intrinsic atomic orbitals, and bond orders are Wiberg–Mayer indices in similar orbitals.", "spin_orbit_coupling": "Its shift is that of self-consistent two-component PBE0, in a triple-zeta basis with spin–orbit core potentials on heavy atoms. A light degenerate radical has its first-order lowering instead, and a free F, Cl or Br atom has its hydride's shift plus that lowering (an atom's from the DFT code's built-in PBE atom)."}, "check_against_measurements": "This reaction counts as unchecked, as the check had too few cases like it. On 30 measured exchange enthalpies (nearly all the mean, per ligand, of replacing all of a centre's halides, methyls or hydrides with HF or water), ωB97M-V is off by a mean of 5 kJ/mol (11%), and passes the marks that were set beforehand.", "check_of_the_search": "Of 139 random reactions that were searched again, with 2.5 times the effort and other random starts, 0 of 263 species and 2 of 32 saddles came out over 4 kJ/mol lower. The largest fall in a barrier was 41 kJ/mol (13%). The reaction enthalpies moved by a mean of 0.1 kJ/mol (0.04%). That leaves out 1 whose repeat hadn't ended.", "products_less_reactants": {"enthalpy_at_298_K_kJ_per_mol": {"ωB97M-V": -36.9, "PBE0-D3(BJ)": -34.6, "r²SCAN-D4": -40.4, "ωB97M(2)": -40.3, "CCSD(T)": -37.8}, "agreement": "The 5 values agree on its sign. They span 6 kJ/mol, or 16% of ωB97M-V's.", "its_parts_kJ_per_mol": {"ωB97M-V electronic energy": -37.2, "spin–orbit shift": 0.2, "PBE0-D3(BJ) zero-point energy": 2.6, "heating to 298 K": -2.4}, "PBE0-D3(BJ)_entropy_at_298_K_J_per_mol_K": 7, "ωB97M-V_Gibbs_energy_at_1_bar_kJ_per_mol": {"298 K": -39, "500 K": -42, "700 K": -45}, "D3(BJ)_dispersion's_part_of_PBE0's_value_kJ_per_mol": 10.0}, "barrier": {"path": "One step, in the reactant's spin, in which one molecule of the co-reactant binds to the centre, and passes a hydrogen to the leaving ligand's donor atom. No other mechanism was searched, and one may be faster. Any complex of the two reactants isn't calculated here. Where a Lewis acid meets a base such as NH3 or H2O, the barrier from their complex can be higher by 100 kJ/mol or more.", "search": "It's the lowest found in 48 tries with the learned potential OrbMol-v2, refined in PBE0-D3(BJ). Only the potential's own saddle, which lies close by, was followed downhill to both sides.", "check_against_measurements": "This kind of step is unchecked, as the check had no such case. A check on 9 measured activation energies (of β-hydride elimination from alkyls of B, Al and Ga, and of the decay of SiH4, Si2H6 and GeH4) missed its marks, as only 5 gave a saddle in PBE0. With ωB97M-V added for such saddles, 9 of the same cases give one, and ωB97M-V is off by a mean of 10 kJ/mol (6.3%), and most on Si2H6, whose saddle lies under its products. Its changes between like molecules are 83% off, and too few are clear for a verdict.", "from_the_separate_reactants_to_the_saddle_without_tunnelling": {"enthalpy_at_298_K_kJ_per_mol": {"ωB97M-V": 83.6, "PBE0-D3(BJ)": 72.8, "r²SCAN-D4": 66.6, "ωB97M(2)": 84.8, "CCSD(T)": 85.6}, "agreement": "The 5 values agree on its sign. They span 19 kJ/mol, or 23% of ωB97M-V's.", "its_parts_kJ_per_mol": {"ωB97M-V electronic energy": 91.9, "spin–orbit shift": 0.3, "PBE0-D3(BJ) zero-point energy": -3.4, "heating to 298 K": -5.1}, "PBE0-D3(BJ)_entropy_at_298_K_J_per_mol_K": -164, "ωB97M-V_Gibbs_energy_at_1_bar_kJ_per_mol": {"298 K": 133, "500 K": 165, "700 K": 197}, "D3(BJ)_dispersion's_part_of_PBE0's_value_kJ_per_mol": -12.3}, "saddle_in_PBE0-D3(BJ)": {"imaginary_wavenumber_cm⁻¹": 1540, "breaking": [{"bond": "N–H", "length_Å": 1.318, "order": 0.42}, {"bond": "In–C", "length_Å": 2.478, "order": 0.31}], "forming": [{"bond": "C–H", "length_Å": 1.428, "order": 0.4}, {"bond": "In–N", "length_Å": 2.204, "order": 0.53}], "moving_hydrogen's_intrinsic_charge_e": 0.27, "centre's_intrinsic_charge_e": 1.05, "atoms_Å": "In 0.000 0.000 0.000; C 1.810 2.489 -0.333; C 1.075 1.454 -1.175; H 2.332 3.219 -0.959; H 1.129 3.045 0.315; H 2.559 2.027 0.314; H 0.345 1.934 -1.831; H 1.767 0.909 -1.820; C -0.378 -0.382 3.390; C -0.101 0.714 2.370; H 0.134 -0.223 4.343; H -0.073 -1.360 3.012; H -1.448 -0.454 3.607; H 0.984 0.812 2.210; H -0.377 1.702 2.758; C 1.798 -3.754 1.949; Si 1.817 -2.637 0.440; C 2.625 -3.559 -0.980; C 2.938 -1.181 0.847; N 0.242 -2.059 0.043; Si -1.144 -3.045 -0.239; C -0.698 -4.800 -0.731; C -2.226 -3.149 1.294; C -2.153 -2.340 -1.660; H 2.805 -4.114 2.176; H 1.161 -4.629 1.804; H 1.429 -3.217 2.825; H 3.659 -3.815 -0.734; H 2.101 -4.486 -1.217; H 2.637 -2.942 -1.882; H 2.598 -0.626 1.725; H 3.941 -1.552 1.073; H 3.038 -0.482 0.012; H -0.077 -5.308 0.008; H -1.617 -5.382 -0.842; H -0.173 -4.823 -1.688; H -2.513 -2.164 1.668; H -3.140 -3.717 1.102; H -1.684 -3.648 2.101; H -1.558 -2.343 -2.577; H -3.043 -2.948 -1.840; H -2.486 -1.315 -1.481; N -2.078 0.537 0.502; H -1.233 0.704 1.499; H -2.794 -0.171 0.597; H -2.495 1.366 0.098"}}, "rates": {"method": "Transition-state theory for this one path, with no tunnelling or recrossing, for a free precursor molecule in 100 Pa of the co-reactant. It's capped where the step or its reverse would outrun the collisions of hard spheres 5 Å across. Where the two bind by over about 90 kJ/mol, most of the precursor can be held as their complex, and reacts more slowly than this. It's the forward rate alone, in the high-pressure limit, so a small molecule at a reactor's pressure can be far slower, and a surface far faster. The rates aren't checked against measurements, and an error of 10 kJ/mol changes one 8-fold at 300 °C. The methods share their entropies, whose error can be tenfold too, and isn't in the spread.", "200 °C": {"log10_of_the_rate_per_s": {"ωB97M-V": -7.8, "PBE0-D3(BJ)": -6.6, "r²SCAN-D4": -5.9, "ωB97M(2)": -7.9, "CCSD(T)": -8.0}, "spread_across_methods_in_powers_of_ten": 2.1, "in_ωB97M-V": {"set_by": "the saddle", "ΔH_kJ_per_mol": 84, "log10_of_the_prefactor_of_exp(−ΔH/RT)_per_s": 1.6}}, "300 °C": {"log10_of_the_rate_per_s": {"ωB97M-V": -6.0, "PBE0-D3(BJ)": -5.0, "r²SCAN-D4": -4.5, "ωB97M(2)": -6.1, "CCSD(T)": -6.2}, "spread_across_methods_in_powers_of_ten": 1.7, "in_ωB97M-V": {"set_by": "the saddle", "ΔH_kJ_per_mol": 85, "log10_of_the_prefactor_of_exp(−ΔH/RT)_per_s": 1.7}}, "400 °C": {"log10_of_the_rate_per_s": {"ωB97M-V": -4.8, "PBE0-D3(BJ)": -3.9, "r²SCAN-D4": -3.5, "ωB97M(2)": -4.9, "CCSD(T)": -4.9}, "spread_across_methods_in_powers_of_ten": 1.5, "in_ωB97M-V": {"set_by": "the saddle", "ΔH_kJ_per_mol": 86, "log10_of_the_prefactor_of_exp(−ΔH/RT)_per_s": 1.9}}}, "species": [{"species": "InEt2(hmds)", "name": "(bis(trimethylsilyl)amido)diethylindium (INCA-1)", "formula": "C10H28InNSi2", "spin": "singlet", "starts_relaxed": {"by the learned potential": 40, "by DFT, until clearly higher": 2}, "in_PBE0-D3(BJ)": {"bonds_to_the_centre": [{"ligand": "Et", "count": 2, "distances_Å": {"In–C": 2.16}, "bond_order": 0.83, "relaxed_force_constant_N_per_m": 184, "ligand's_intrinsic_charge_e": -0.27}, {"ligand": "hmds", "count": 1, "distances_Å": {"In–N": 2.107}, "bond_order": 0.67, "relaxed_force_constant_N_per_m": 196, "ligand's_intrinsic_charge_e": -0.46}], "angles_degrees": {"C–In–C": [137], "C–In–N": [110, 112]}, "centre's_charge_e": {"intrinsic": 1.0, "Bader": 1.34}, "dipole_moment_D": 1.67, "highest_filled_level_eV": -6.2, "orbital_gap_eV": 5.56, "zero_point_energy_kJ_per_mol": 936.5, "entropy_at_298_K_J_per_mol_K": 705, "strongest_harmonic_infrared_bands_[cm⁻¹,km/mol]": [[832, 152], [847, 162], [894, 274], [1048, 512], [1269, 203]], "atoms_Å": "In 0.000 0.000 0.000; C 1.339 0.198 -2.787; C 0.634 1.075 -1.763; H 1.586 0.755 -3.695; H 2.272 -0.210 -2.394; H 0.726 -0.656 -3.080; H 1.269 1.906 -1.446; H -0.266 1.529 -2.188; C -0.403 -0.368 3.040; C -0.953 0.461 1.887; H -0.981 -0.221 3.957; H 0.632 -0.105 3.271; H -0.416 -1.436 2.811; H -0.877 1.530 2.091; H -2.016 0.248 1.736; C 2.798 -3.337 -1.270; Si 1.898 -2.606 0.205; C 2.870 -1.094 0.784; C 1.921 -3.879 1.584; N 0.316 -2.076 -0.167; Si -1.083 -2.994 -0.516; C -0.731 -4.420 -1.681; C -1.903 -3.687 1.025; C -2.326 -1.836 -1.341; H 3.827 -3.601 -1.014; H 2.825 -2.630 -2.103; H 2.299 -4.242 -1.623; H 3.899 -1.363 1.037; H 2.935 -0.322 0.009; H 2.434 -0.650 1.685; H 1.385 -4.785 1.288; H 2.943 -4.171 1.840; H 1.443 -3.490 2.486; H -0.053 -5.145 -1.223; H -1.651 -4.950 -1.940; H -0.268 -4.069 -2.606; H -2.189 -2.884 1.709; H -2.804 -4.255 0.780; H -1.224 -4.351 1.563; H -1.921 -1.400 -2.258; H -3.242 -2.369 -1.608; H -2.635 -1.020 -0.677"}}, {"species": "NH3", "name": "ammonia", "formula": "H3N", "smiles": "N", "spin": "singlet"}, {"species": "InEt(NH2)(hmds)", "name": "amido(bis(trimethylsilyl)amido)(ethyl)indium", "formula": "C8H25InN2Si2", "spin": "singlet", "starts_relaxed": {"by the learned potential": 40, "by DFT, until clearly higher": 2}, "in_PBE0-D3(BJ)": {"bonds_to_the_centre": [{"ligand": "Et", "count": 1, "distances_Å": {"In–C": 2.151}, "bond_order": 0.85, "relaxed_force_constant_N_per_m": 189, "ligand's_intrinsic_charge_e": -0.26}, {"ligand": "NH2", "count": 1, "distances_Å": {"In–N": 2.026}, "bond_order": 0.94, "relaxed_force_constant_N_per_m": 229, "ligand's_intrinsic_charge_e": -0.37}, {"ligand": "hmds", "count": 1, "distances_Å": {"In–N": 2.078}, "bond_order": 0.72, "relaxed_force_constant_N_per_m": 221, "ligand's_intrinsic_charge_e": -0.43}], "angles_degrees": {"C–In–N": [121, 128], "N–In–N": [110]}, "centre's_charge_e": {"intrinsic": 1.05, "Bader": 1.48}, "dipole_moment_D": 1.68, "highest_filled_level_eV": -6.39, "orbital_gap_eV": 5.72, "zero_point_energy_kJ_per_mol": 833.6, "entropy_at_298_K_J_per_mol_K": 677, "strongest_harmonic_infrared_bands_[cm⁻¹,km/mol]": [[834, 156], [852, 144], [898, 310], [1025, 518], [1269, 236]], "atoms_Å": "In 0.000 0.000 0.000; C -2.055 1.868 -1.350; C -0.562 1.777 -1.074; H -2.419 1.005 -1.912; H -2.301 2.763 -1.929; H -2.637 1.911 -0.427; H -0.212 2.637 -0.499; H 0.012 1.776 -2.004; N 1.861 -0.669 0.437; H 2.640 -0.031 0.488; H 1.951 -1.366 1.160; C -3.041 -3.615 -0.643; Si -1.334 -2.922 -0.290; C -0.452 -2.630 -1.926; C -0.360 -4.206 0.669; N -1.418 -1.418 0.541; Si -2.494 -0.975 1.802; C -4.236 -0.641 1.193; C -1.843 0.616 2.580; C -2.581 -2.287 3.140; H -3.637 -2.915 -1.233; H -2.966 -4.551 -1.202; H -3.589 -3.827 0.278; H -0.395 -3.552 -2.509; H -0.977 -1.890 -2.538; H 0.579 -2.292 -1.774; H 0.663 -3.862 0.842; H -0.306 -5.154 0.127; H -0.817 -4.400 1.642; H -4.686 -1.544 0.775; H -4.239 0.122 0.411; H -4.879 -0.294 2.007; H -0.837 0.483 2.992; H -1.818 1.447 1.868; H -2.486 0.934 3.404; H -2.967 -3.231 2.745; H -1.593 -2.483 3.561; H -3.242 -1.977 3.953"}}, {"species": "C2H6", "name": "ethane", "formula": "C2H6", "smiles": "CC", "spin": "singlet"}], "run_times": ["search over shapes, conformers and spins, with the learned potential OrbMol-v2, 4 runs (4 to 42 atoms): 11 to 549 s each on 4 vCPUs (AMD EPYC, Intel Xeon).", "PBE0-D3(BJ) relaxations and vibrations, in the DFT code, 2 runs (38 to 42 atoms): 519 to 607 s each on 16 vCPUs (AMD EPYC).", "single points in four functionals, with PBE0's charges and bond orders, in the DFT code, 3 runs (38 to 46 atoms): 282 to 365 s each on 16 vCPUs (AMD EPYC).", "PBE0-D3(BJ) relaxations and vibrations, in the DFT code, 2 runs (4 to 8 atoms): 7 to 12 s each on 4 vCPUs (AMD EPYC).", "single points in four functionals, with PBE0's charges and bond orders, in the DFT code, 2 runs (4 to 8 atoms): 15 to 19 s each on 4 vCPUs (AMD EPYC).", "PBE0 single points without and with spin–orbit coupling, in the DFT code, 3 runs (38 to 46 atoms): 39 to 49 s each on 16 vCPUs (AMD EPYC).", "CCSD(T) in a triple-zeta basis, and MP2 in a quadruple-zeta one, in the DFT code, 2 runs (42 to 46 atoms): 116 to 201 s each on one H200.", "PBE0 single points without and with spin–orbit coupling, in the DFT code, 2 runs (4 to 8 atoms): 3 to 5 s each on 4 vCPUs (AMD EPYC).", "CCSD(T) in a triple-zeta basis, and MP2 in a quadruple-zeta one, in the DFT code, 2 runs (4 to 8 atoms): 3 to 8 s each on 4 vCPUs (AMD EPYC).", "CCSD(T) in a triple-zeta basis, and MP2 in a quadruple-zeta one, in the DFT code (38 atoms): 103 s on one H100.", "search for the saddle point, with the learned potential OrbMol-v2 (46 atoms): 2,574 s on 4 vCPUs (AMD EPYC).", "PBE0-D3(BJ) saddle search and vibrations, in the DFT code (46 atoms): 537 s on 16 vCPUs (AMD EPYC)."]}